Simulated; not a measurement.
{"what": "The passage of one Sb atom through monolayer 1T-PtSe₂ with one Pt vacancy.", "series": ["Metals through monolayer 1T-PtSe₂ with one Pt vacancy (the metal changes)", "Sb through openings in monolayer 1T-PtSe₂ (the opening changes)", "Sb through sheets with one metal vacancy (the sheet changes)"], "method": "Plane-wave PAW DFT in our DFT code, with a smooth cutoff about 570 eV, Gaussian smearing of 0.01 eV, a dipole correction and a search for lower electronic states at each minimum and top. Structures, and every value that names no other method, are from r²SCAN+rVV10 on Γ alone, at its own lattice constant. The values of HSE06+rVV10, rev-vdW-DF2, RPBE are single points at those structures, and not their own minima or saddles. HSE06's rVV10 has our DFT code's own fitted damping. RPBE has no dispersion. Each value under energies includes the change that r²SCAN+rVV10 gave on a Γ-centred 3×3 k-mesh. The periodic cell is neutral, with one guest, and the sheet free-standing, with no substrate, metal film or field. Energies are static, with no zero-point or thermal terms, and with collinear spin and no spin–orbit coupling.", "search": "The learned potential PET-MAD-S 1.6 proposed the structures: it dropped the atom on up to ten spots of each face (or of one, where they're alike) and put it at 16 random places in the sheet, all within 2.7 Å of the defect's middle, and relaxed 4 ways through, of which 2 had their minima relaxed in DFT. The minima and tops given here were then relaxed in r²SCAN+rVV10, with every atom free and the cell fixed, the tops by a climbing elastic band. The atom was also dropped into the widest channel in r²SCAN+rVV10 itself. The path is the lowest over all those hops, which may be joined through copies by symmetry. Hops that looked far lower than the highest weren't climbed. No path was tried on which the atom stays behind in place of one of the sheet's, so a lower route may exist. In the empty opening one Se has moved into the Pt site. If no minimum had that Se back and the guest on that site, one was started so.", "lab_check": "The barriers are unchecked, as we found no measured one for a metal's passage through a known opening. Against related measurements, mostly on supported sheets or bulk crystals, r²SCAN+rVV10 missed two of our marks. Taking a top under the free atom's energy plus 0.3 eV as passable, it gave 4 of 5 reported outcomes (3 of them inferred with DFT's help), but not the only one that was blocked, Au at bilayer silica. For K on graphene it gave a binding 46% (0.46 eV) stronger, and a height just over 7% lower, than those on graphite, against marks of 25% and 7%. It met our marks on 6 bond lengths in graphene's holes (1.2% off on average; 4 are EXAFS fits of N-doped carbon powders) and on adatoms' sites and magnetism (5 of 6 right, but not Co's site).", "known_errors": "The search can miss a lower path or minimum. A second one, with other random starts and twice the effort, moved 5 of 58 random cases' barriers by over 0.1 eV: one down by 0.4 eV (53%), and four up by 8 to 14%. Another learned potential led DFT to a barrier over 0.1 eV lower in 2 of 27 (by 4 to 5%), and to such a deeper minimum in 1 of 28 (by 7% of its binding). Cells about twice as large moved 10 barriers by 0.05 eV on average (1.5% of their mean, but 45% of the smallest), and their binding energies by up to 7%, though the cases that depend most on the k-mesh weren't among them. In 4 cases VASP, on the same structures, differed by up to 0.02 eV in the barrier (at most 8%) and up to 0.13 eV in the binding energy (29% of that one).", "definitions": "A minimum counts if the guest has pulled none of the sheet's atoms from its place and lies within 3.5 Å of the defect's axis, or else only where no other was found. A landing is the lowest such one that an atom dropped from that side relaxed into, which can lie within the sheet, or at which the proposed paths stopped at over 1.8 Å from the middle on that side, if the way from there has the same top. A barrier is the path's top over that landing, so it leaves out the energy to get away again afterwards. The binding energy is the free atom's and the empty sheet's, less that of the deepest minimum that counts, which needn't lie on the path. A height is over the sheet's middle plane, as that lies about the atom. The solid metal is rhombohedral Sb. Here the atoms also count as in their places if all are within 1 Å of their sites in the perfect lattice, though moves and changed bonds count from the rebuilt empty opening.", "empty_sheet": {"cell": "Se32Pt15", "unstrained_lattice_constant_A": 3.684, "faces_are_alike": false, "widest_straight_channel_radius_to_the_nuclei_A": 1.81, "cell_moment_muB": {"r²SCAN+rVV10": 0.0, "HSE06+rVV10": 0.0, "rev-vdW-DF2": 0.0, "RPBE": 0.0}, "highest_filled_and_lowest_empty_level_from_the_upper_vacuum_eV": {"r²SCAN+rVV10": [-5.44, -4.6], "HSE06+rVV10": [-5.63, -4.49]}, "about": "This is the lowest form that was found from starts near the plain cut. One whose atoms have hopped to other sites could be lower.", "largest_move_as_the_opening_relaxed_A": 2.25, "rebuilt": "Its lowest form that was found, which is used here, has moved one Se from a height of -1.3 to -0.2 Å."}, "free_atom_moment_muB": {"r²SCAN+rVV10": 3.0, "HSE06+rVV10": 3.0, "rev-vdW-DF2": 3.0, "RPBE": 3.0}, "outcome": "A trap lies on the path, out of which the atom has to climb about 3.6 eV in r²SCAN+rVV10, more than the barrier from above. On the way from below the atom meets a trap, out of which it has to climb about 4.1 eV in r²SCAN+rVV10, more than the barrier from that side. The highest hop stays outside the sheet, on one face, so the crossing itself is easier than the barrier.", "energies": {"barrier_from_above_eV": {"r²SCAN+rVV10": 0.65, "HSE06+rVV10": 0.73, "rev-vdW-DF2": 0.62, "RPBE": 0.63}, "binding_energy_eV": {"r²SCAN+rVV10": 5.38, "HSE06+rVV10": 5.74, "rev-vdW-DF2": 4.98, "RPBE": 4.1}, "top_over_the_free_atom_eV": {"r²SCAN+rVV10": -1.03, "HSE06+rVV10": -1.04, "rev-vdW-DF2": -1.26, "RPBE": -0.57}, "top_over_the_deepest_minimum_eV": {"r²SCAN+rVV10": 4.35, "HSE06+rVV10": 4.7, "rev-vdW-DF2": 3.72, "RPBE": 3.54}, "deepest_minimum_over_the_solid_metal_eV": {"r²SCAN+rVV10": -2.59}, "top_over_the_solid_metal_eV": {"r²SCAN+rVV10": 1.76}, "deepest_minimum_over_an_adatom_on_the_perfect_sheet_eV": {"r²SCAN+rVV10": -4.34, "HSE06+rVV10": -4.53, "rev-vdW-DF2": -3.72, "RPBE": -3.68}, "top_over_an_adatom_on_the_perfect_sheet_eV": {"r²SCAN+rVV10": 0.01, "HSE06+rVV10": 0.17, "rev-vdW-DF2": 0.0, "RPBE": -0.15}}, "landing_from_above": {"height_A": 3.18, "nearest_neighbours_A": {"Se": [2.56]}, "guest_hirshfeld_moment_muB": 0.52, "guest_bader_charge_e": 0.53, "largest_move_of_a_sheet_atom_A": 0.35, "cell_moment_muB": {"r²SCAN+rVV10": 1.0, "HSE06+rVV10": 1.0, "rev-vdW-DF2": 1.0, "RPBE": 1.0}, "highest_filled_and_lowest_empty_level_from_the_upper_vacuum_eV": {"r²SCAN+rVV10": [-5.0, -4.73], "HSE06+rVV10": [-5.13, -4.64]}}, "landing_from_below": {"height_A": -1.6, "nearest_neighbours_A": {"Pt": [2.62, 2.62], "Se": [2.71]}, "guest_hirshfeld_moment_muB": 0.09, "guest_bader_charge_e": 0.66, "largest_move_of_a_sheet_atom_A": 0.35, "cell_moment_muB": {"r²SCAN+rVV10": 1.0, "HSE06+rVV10": 1.0, "rev-vdW-DF2": 1.0, "RPBE": 1.0}, "highest_filled_and_lowest_empty_level_from_the_upper_vacuum_eV": {"r²SCAN+rVV10": [-5.63, -5.25], "HSE06+rVV10": [-5.88, -5.18]}}, "deepest_minimum": {"height_A": 0.0, "nearest_neighbours_A": {"Se": [2.73, 2.73, 2.73, 2.73, 2.73, 2.73]}, "guest_hirshfeld_moment_muB": 0.08, "guest_bader_charge_e": 1.15, "sheet_bonds_opened": ["Se–Se from 2.60 to 3.70 Å", "Se–Se from 2.61 to 5.45 Å", "Se–Se from 2.68 to 4.00 Å", "Se–Se from 2.68 to 4.00 Å", "Se–Se from 2.60 to 3.70 Å"], "sheet_bonds_made": ["Pt–Se from 3.55 to 2.52 Å", "Pt–Se from 3.55 to 2.52 Å"], "largest_move_of_a_sheet_atom_A": 2.47, "cell_moment_muB": {"r²SCAN+rVV10": 1.0, "HSE06+rVV10": 1.0, "rev-vdW-DF2": 1.0, "RPBE": 1.0}, "highest_filled_and_lowest_empty_level_from_the_upper_vacuum_eV": {"r²SCAN+rVV10": [-4.82, -4.6], "HSE06+rVV10": [-5.01, -4.48]}}, "top_of_the_path": {"height_A": 3.51, "nearest_neighbours_A": {"Se": [2.47]}, "guest_hirshfeld_moment_muB": 0.81, "guest_bader_charge_e": 0.37, "largest_move_of_a_sheet_atom_A": 0.2, "cell_moment_muB": {"r²SCAN+rVV10": 1.0, "HSE06+rVV10": 1.0, "rev-vdW-DF2": 1.0, "RPBE": 1.0}, "highest_filled_and_lowest_empty_level_from_the_upper_vacuum_eV": {"r²SCAN+rVV10": [-5.02, -4.65], "HSE06+rVV10": [-5.11, -4.54]}, "energy_of_bending_the_sheet_alone_eV": 0.16}, "path": {"about": "From above to below, in r²SCAN+rVV10, without the finer mesh. Energies count from the landing from above, and the images' include the smearing's entropy.", "steps": [{"minimum_eV": 0.0, "height_A": 3.18, "nearest_neighbours_A": {"Se": [2.56]}}, {"hop": "climbed", "top_eV": 0.58, "images_height_A": [3.18, 3.46, 3.66, 3.51, 3.4, 3.15, 2.99, 2.92, 2.95], "images_eV": [0.0, 0.23, 0.48, 0.58, 0.57, 0.12, -0.25, -0.53, -0.83], "images_cell_moment_muB": [1.0, 1.0, 1.0, 1.0, 1.0, 1.0, 1.0, 1.0, 1.0]}, {"minimum_eV": -0.83, "height_A": 2.95, "nearest_neighbours_A": {"Se": [2.6, 2.63, 2.63]}}, {"hop": "climbed", "top_eV": -0.58, "images_height_A": [2.95, 2.56, 2.05, 1.6, 0.89, 0.28, 0.0], "images_eV": [-0.83, -0.58, -0.77, -1.14, -1.79, -3.27, -3.53], "images_cell_moment_muB": [1.0, 1.0, 1.0, 1.0, 1.0, 1.0, 1.0]}, {"minimum_eV": -3.53, "height_A": 0.0, "nearest_neighbours_A": {"Se": [2.73, 2.73, 2.73, 2.73, 2.73, 2.73]}}, {"hop": "climbed", "top_eV": 0.05, "images_height_A": [0.0, 0.55, 1.97, 2.8, 2.01, 0.28, 0.08, 0.08, -0.36], "images_eV": [-3.53, -2.79, -0.94, -0.79, 0.05, -0.79, -0.94, -0.94, -0.76], "images_cell_moment_muB": [1.0, 1.0, 1.0, 1.0, 1.0, 1.0, 1.0, 1.0, 1.0], "its_dips_relaxed": [{"minimum_eV": -0.94, "height_A": 0.09, "nearest_neighbours_A": {"Se": [2.6, 2.65, 2.74]}}]}, {"minimum_eV": -0.76, "height_A": -0.36, "nearest_neighbours_A": {"Se": [2.64, 2.64], "Pt": [2.73, 2.73]}}, {"hop": "climbed", "top_eV": -0.04, "images_height_A": [-0.36, -0.47, -0.56, -1.02, -1.34, -1.43], "images_eV": [-0.76, -0.42, -0.11, -0.04, -0.12, -0.4], "images_cell_moment_muB": [1.0, 1.0, 1.0, 1.0, 1.0, 1.0]}, {"minimum_eV": -0.4, "height_A": -1.43, "nearest_neighbours_A": {"Pt": [2.61, 2.61], "Se": [2.7]}}, {"hop": "climbed", "top_eV": -0.22, "images_height_A": [-1.43, -1.68, -1.58, -1.6, -1.6], "images_eV": [-0.4, -0.45, -0.22, -1.43, -1.82], "images_cell_moment_muB": [1.0, 1.0, 3.0, 1.0, 1.0]}, {"minimum_eV": -1.82, "height_A": -1.6, "nearest_neighbours_A": {"Pt": [2.62, 2.62], "Se": [2.71]}}], "crosses_this_far_from_the_axis_A": 0.5, "higher_paths_tops_eV": [1.08]}, "structures": {"about": "Cartesian positions in Å, from r²SCAN+rVV10, of the guest and of 24 of the sheet's atoms about its way.", "cell": [[14.737, 0.0, 0.0], [-7.368, 12.763, 0.0], [0.0, 0.0, 17.0]], "empty": ["Se 1.89 -1.15 1.36", "Se 0.00 -0.21 -0.15", "Pt -1.84 3.14 -0.05", "Se 0.00 2.02 1.21", "Se -1.96 1.08 -1.46", "Se -1.82 5.26 1.28", "Pt 1.82 -3.24 0.06", "Pt 3.67 -0.04 -0.03", "Se 5.50 -1.11 1.29", "Se 3.62 -2.17 -1.35", "Pt 1.84 3.14 -0.05", "Se 3.67 2.09 1.30", "Se 1.96 1.08 -1.46", "Se 1.82 5.26 1.28", "Se 0.00 4.22 -1.39", "Pt 5.52 3.15 -0.02", "Se 5.51 1.01 -1.34", "Se 3.68 4.21 -1.35", "Pt -3.67 -0.04 -0.03", "Se -1.89 -1.15 1.36", "Se -3.62 -2.17 -1.35", "Se -3.67 2.09 1.30", "Pt -1.82 -3.24 0.06", "Se 0.00 -4.28 1.34"], "landing_from_above": ["Sb 0.00 4.06 3.24", "Se 1.88 -1.20 1.30", "Se 0.00 -0.27 -0.31", "Pt -1.85 3.15 0.04", "Se 0.00 2.17 1.52", "Se -1.92 1.12 -1.41", "Se -1.79 5.27 1.42", "Pt 1.85 -3.28 -0.02", "Pt 3.66 -0.05 -0.04", "Se 5.49 -1.11 1.29", "Se 3.64 -2.18 -1.37", "Pt 1.85 3.15 0.04", "Se 3.70 2.07 1.32", "Se 1.92 1.12 -1.41", "Se 1.78 5.26 1.42", "Se 0.00 4.21 -1.28", "Pt 5.52 3.15 -0.03", "Se 5.51 1.02 -1.35", "Se 3.66 4.22 -1.32", "Pt -3.66 -0.05 -0.04", "Se -1.88 -1.20 1.30", "Se -3.64 -2.18 -1.37", "Se -3.70 2.07 1.32", "Pt -1.85 -3.28 -0.02", "Se 0.00 -4.30 1.27"], "landing_from_below": ["Sb 0.00 -2.31 -1.64", "Se 1.91 -1.18 1.31", "Se 0.00 -0.07 -0.11", "Pt -1.84 3.15 -0.02", "Se 0.00 2.30 1.41", "Se -1.94 1.10 -1.44", "Se -1.84 5.25 1.32", "Pt 1.87 -3.25 -0.07", "Pt 3.68 -0.05 -0.04", "Se 5.50 -1.10 1.30", "Se 3.73 -2.18 -1.37", "Pt 1.84 3.15 -0.02", "Se 3.68 2.08 1.31", "Se 1.94 1.10 -1.44", "Se 1.84 5.25 1.32", "Se 0.00 4.22 -1.35", "Pt 5.53 3.14 -0.02", "Se 5.52 1.02 -1.35", "Se 3.68 4.19 -1.36", "Pt -3.68 -0.05 -0.04", "Se -1.91 -1.19 1.31", "Se -3.73 -2.18 -1.37", "Se -3.68 2.08 1.31", "Pt -1.87 -3.25 -0.07", "Se 0.00 -4.27 1.22"], "deepest_minimum": ["Sb 0.00 0.00 0.00", "Se 2.00 -1.16 1.45", "Se 0.00 -2.31 -1.45", "Pt -1.85 3.21 0.00", "Se 0.00 2.31 1.45", "Se -2.00 1.16 -1.45", "Se -1.84 5.31 1.33", "Pt 1.85 -3.21 0.00", "Pt 3.71 0.00 0.00", "Se 5.52 -1.06 1.33", "Se 3.69 -2.13 -1.33", "Pt 1.85 3.21 0.00", "Se 3.69 2.13 1.33", "Se 2.00 1.16 -1.45", "Se 1.84 5.31 1.33", "Se 0.00 4.26 -1.33", "Pt 5.53 3.19 -0.01", "Se 5.52 1.06 -1.33", "Se 3.68 4.25 -1.33", "Pt -3.71 0.00 0.00", "Se -2.00 -1.16 1.45", "Se -3.69 -2.13 -1.33", "Se -3.69 2.13 1.33", "Pt -1.85 -3.21 0.00", "Se 0.00 -4.26 1.33"], "top_of_the_path": ["Sb 1.25 1.96 3.45", "Se 1.87 -1.17 1.36", "Se 0.02 -0.34 -0.30", "Pt -1.86 3.18 0.00", "Se 0.06 2.06 1.28", "Se -1.92 1.11 -1.41", "Se -1.84 5.30 1.30", "Pt 1.83 -3.26 0.03", "Pt 3.66 -0.05 0.00", "Se 5.50 -1.11 1.31", "Se 3.62 -2.17 -1.34", "Pt 1.84 3.15 -0.06", "Se 3.65 2.09 1.33", "Se 1.94 1.07 -1.45", "Se 1.83 5.27 1.27", "Se -0.01 4.22 -1.36", "Pt 5.53 3.16 -0.04", "Se 5.50 1.01 -1.32", "Se 3.69 4.21 -1.36", "Pt -3.65 -0.04 -0.02", "Se -1.86 -1.17 1.32", "Se -3.63 -2.17 -1.35", "Se -3.68 2.09 1.32", "Pt -1.85 -3.27 0.04", "Se 0.00 -4.29 1.32"]}, "run_times": ["relaxation with r²SCAN+rVV10 in our DFT code (3 atoms): 9 s on 8 vCPUs (AMD EPYC).", "starting structures, relaxed by the learned potential PET-MAD-S 1.6 (47 atoms): 36 s on 4 vCPUs (AMD EPYC).", "r²SCAN+rVV10 relaxations in our DFT code, with searches for lower electronic states, 45 runs (47 to 48 atoms): 65 to 1,256 s each on 16 vCPUs (AMD EPYC, Intel Xeon).", "a search for resting places and paths, by the learned potential PET-MAD-S 1.6 (48 atoms): 1,488 s on 8 vCPUs (Intel Xeon).", "r²SCAN+rVV10 climbing elastic band in our DFT code, with a search for lower electronic states at its top, 14 runs (48 atoms): 901 to 5,507 s each on 16 vCPUs (AMD EPYC, Intel Xeon).", "single points in our DFT code, with searches for lower electronic states, by r²SCAN+rVV10, rev-vdW-DF2, RPBE, 6 runs (1 to 48 atoms): 105 to 1,193 s each on 16 vCPUs (AMD EPYC, Intel Xeon).", "HSE06+rVV10 single point in our DFT code, started from r²SCAN+rVV10's, with searches for lower electronic states, 4 runs (48 atoms): 27 to 41 s each on one H100.", "single points in our DFT code, with searches for lower electronic states, by r²SCAN+rVV10 (47 atoms): 108 s on 16 vCPUs (AMD EPYC).", "HSE06+rVV10 single point in our DFT code, started from r²SCAN+rVV10's, with searches for lower electronic states, 2 runs (1 to 47 atoms): 12 to 75 s each on one H200.", "r²SCAN+rVV10 relaxation of the solid metal in our DFT code (2 atoms): 22 s on 8 vCPUs (AMD EPYC)."]}